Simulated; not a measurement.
{"formula": "CuPt2S4", "space_group": "P2/m", "property": "point defect", "of": {"defect": "F on S's site", "site": ["S", "2m", 0.2468, 0, 0.755]}, "method": {"name": "HSE06 supercell at one k-point, with the atoms held where r²SCAN left them after a search in PBEsol, and corrected for its size", "program": "VASP 6.6.1, with our DFT code for the band gap and the permittivities, and pydefect 0.10.1 for the correction", "known_error": "Twenty donors' levels were 0.13 eV from measured ones on average, but the eight deeper than 0.1 eV were 0.3 off and the worst 1.2."}, "notes": ["Each charge's spin was chosen at a k-point that splits degenerate levels, and in PBEsol unless another came close there, so a higher one may be the true one. Only the nearest neighbours are listed, so longer bonds may be left out.", "The remaining notes are on the crystal's structure and ground state.", "r²SCAN puts Cu's and Ag's filled d levels too high, so such a compound's gap is typically 0.6 to 1.1 eV too narrow, and can close."], "caution": "Some of these results are doubtful; see the notes after them.", "structure": {"cell": {"a": 6.23, "b": 6.931, "c": 6.417, "beta": 115.22}, "sites": [["Cu", "2m", 0.1612, 0, 0.3577], ["Pt", "1b", 0, 0.5, 0], ["Pt", "1h", 0.5, 0.5, 0.5], ["Pt", "2j", 0.5, 0.2484, 0], ["S", "2m", 0.2468, 0, 0.755], ["S", "2n", 0.2366, 0.5, 0.783], ["S", "4o", 0.2834, 0.2676, 0.2308]], "relaxed_in": "r²SCAN", "starting_structure": "a calculated one from the Materials Project"}, "values": {"host_band_gap_eV": 0.9, "stable_charges": [1, -1], "further_charges_may_be_stable": true, "transition_levels": [{"charges": "+1/-1", "above_valence_band_eV": 0.87, "below_conduction_band_eV": 0.03}]}, "ground_state": {"method": "r²SCAN", "program": "our DFT code", "energy_above_hull_meV_per_atom": 0, "magnetic_order": "none"}, "notes_on_the_results": {"notes": ["Charges from +1 to −3 were calculated, in a supercell of 56 atoms whose images lie 9.7 Å apart. There, at one mean-value k-point, away from Γ, VASP relaxed 22 defect structures with PBEsol, and then, with r²SCAN, the best at each charge that the defect held. A relaxation stops, often at its first step in the second functional, once it is predicted to gain under 4 meV more in the first or 8 meV in the second, and that gain is counted. One that runs out of steps may have up to 50 meV left. The size correction (after Kumagai and Oba) uses a static permittivity of 14 to 25 by axis. Of three sites it is on the one that is lowest at a charge of +1, by 0.25 and 0.90 eV in PBEsol. Its other charges were started only there, and on another site its levels may differ.", "VASP then ran HSE06 on four of the defect's structures and on the perfect cell, with the atoms held. Those are the states that were stable in r²SCAN or might become so, and the hybrid hasn't tested any other charge. The valence-band top is the perfect cell's highest level, moved by r²SCAN's step from its k-point to the true top, and the gap of 0.9 eV is HSE06's by our DFT code. These values leave out spin–orbit coupling, which widens the ground state's gap by 0.07 eV.", "As the Fermi level rises through the gap, the defect's charge goes from +1 to −1. (+1/−1) lies 0.87 eV above the valence-band top and 0.03 eV below the conduction-band bottom. It takes more than one electron at once, but there the charge 0 lies 0.01 eV higher by a hydrogen-like estimate, so near that a negative U isn't shown.", "Counting from the valence-band top, the study from r²SCAN's energies, in the same gap, has (+1/0) shallow, about 0.013 eV from the conduction-band bottom by a hydrogen-like model.", "At a charge of +1, it has 2 Pt at 2.16 Å, where S had 2 Cu at 2.33 to 2.37 Å and 2 Pt at 2.41 Å (of which 2 Cu are now 3.07 to 3.43 Å away), and lies 0.4 Å off the site. At a charge of −1, with two unpaired electrons and 85% of the atoms' spin on two Pt and two S, it has 2 Cu at 2.08 Å, where S had 2 Cu at 2.33 to 2.37 Å and 2 Pt at 2.41 Å (of which 2 Pt are now 2.86 to 2.91 Å away), and lies 0.6 Å off the site.", "A charge of 0 came out stable in r²SCAN, and here its energy is only an estimate, so the level that skips it may be false.", "The level (+1/−1) lies so near the conduction-band bottom that the charge −1 may not be stable."]}, "run_times": {"this_property": ["Our DFT code, r²SCAN single point (14 atoms, 40 k-points): 9 s on 4 vCPUs (AMD EPYC).", "Our DFT code, HSE06 single point with band energies (14 atoms, 72 k-points, bands at 6 k-points): 4.0 min on 16 vCPUs (AMD EPYC).", "Our DFT code, HSE06 single point (14 atoms, 72 k-points): 3.0 min on 16 vCPUs (AMD EPYC).", "Our DFT code, r²SCAN single point with band energies (14 atoms, 90 k-points, bands at 4 k-points): 18 s on 4 vCPUs (AMD EPYC).", "Our DFT code, r²SCAN DFPT Γ-point phonons, permittivity and Born charges with their ground state (14 atoms, 168 k-points, further k-points of its own for the field's response): 4.8 min on 16 vCPUs (AMD EPYC).", "pydefect, finite-size charge corrections, 27 runs: 1 to 4 s each on 4 vCPUs, summing to 60 s.", "Its runs, timed or not, include those on the perfect crystal, and the semilocal search for the defect's structures."]}}